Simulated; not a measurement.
{"formula": "CaGeSiO5", "space_group": "C2/c", "property": "surface energy and band edges", "of": {"face": "(1 1 0)", "termination": "O, with Ca at 1.41 Å beneath it as cut"}, "method": {"name": "r²SCAN on a slab, with HSE06 for the band edges that are marked so", "program": "dft", "known_error": "In our tests on ten faces, ionisation energies were on average 0.4 eV off in HSE06 and 0.8 in r²SCAN, and up to 1.1 and 1.7 too low (MgO), and seven faces' affinities 0.3 and 0.4 eV off on average, and up to 0.9 and 1.2; the surface energy is untested."}, "notes": ["The band edges are the crystal's own, and leave out the face's states in the gap.", "The cut isn't flat, but goes round some atoms.", "The cut breaks 17.0 Ca–O (2.39 Å) and 5.7 Ge–O (1.95 Å) bonds per nm², for the two new faces together.", "The slab is bare and stoichiometric. A learned potential (PET-OMat) chose its cut and starting positions, from which r²SCAN relaxed it, with its middle held. A reconstruction may have been missed.", "The remaining notes are on the crystal's structure and ground state.", "The gap in r²SCAN is typically 20 to 30% too narrow, by our tests."], "caution": "Some of these results are doubtful; see the notes after them.", "values": {"surface_energy_J_per_m2": 1.17, "ionisation_energy_eV": 7.96, "electron_affinity_eV": 3.4, "ionisation_energy_hse06_eV": 8.82, "electron_affinity_hse06_eV": 3.1, "gap_at_face_eV": 3.35, "filled_surface_states_above_valence_top_eV": 1.02, "empty_surface_states_below_conduction_bottom_eV": 0.19, "tensile_surface_stress_averaged_over_directions_N_per_m": 2.7, "outer_atoms_move_out_from_slab_middle_A": {"O": -0.38}}, "structure": {"cell": {"a": 6.483, "b": 8.606, "c": 6.767, "beta": 113.52}, "sites": [["Ca", "4e", 0, 0.3326, 0.25], ["Ge", "4a", 0, 0, 0], ["Si", "4e", 0, 0.6843, 0.25], ["O", "4e", 0, 0.0714, 0.25], ["O", "8f", 0.1014, 0.2063, 0.6121], ["O", "8f", 0.1887, 0.433, 0.9148]], "relaxed_in": "r²SCAN", "starting_structure": "a calculated one from the Open Quantum Materials Database", "slab": {"atoms": 80, "thickness_A": 24.5, "surface_cell": {"a": 5.39, "b": 6.77, "gamma": 103.9}}}, "ground_state": {"method": "r²SCAN", "program": "dft", "energy_above_hull_meV_per_atom": 0, "magnetic_order": "none"}, "notes_on_the_results": {"notes": ["The face's states suggest that broken Ge–O bonds are left dangling, and a face that rebonds can have a far lower energy and other band edges."]}, "run_times": {"this_property": ["The learned potential PET-OMat, first guess at the structure, which DFT may not use (16 atoms): 11 s on 4 vCPUs (AMD EPYC).", "The learned potential PET-OMat, screening and relaxations of candidate slabs, 3 runs (at most 128 atoms): from 2.0 min (1 face) to 18 min (15 faces) on 16 vCPUs, summing to 24 min.", "r²SCAN relaxation in a fixed cell, 7 runs (cell with vacuum): from 16 s (48 atoms, 9 k-points, 6 steps) to 53 s (112 atoms, 6 k-points, 9 steps) on 16 vCPUs (AMD EPYC), summing to 4.1 min.", "r²SCAN single point, 9 runs (cell with vacuum): from 10 s (48 atoms, 6 k-points) to 44 s (112 atoms, 8 k-points) on 16 vCPUs, summing to 3.4 min.", "r²SCAN single point, 4 runs: from 10 s (16 atoms, 81 k-points) to 26 s (64 atoms, 4 k-points, cell with vacuum) on 4 vCPUs (AMD EPYC), summing to 62 s.", "r²SCAN single point with band energies, 3 runs (cell with vacuum): from 68 s (96 atoms, 9 k-points, bands at 16 k-points) to 87 s (112 atoms, 8 k-points, bands at 17 k-points) on 16 vCPUs, summing to 4.0 min.", "r²SCAN single point with band energies, 2 runs (16 atoms, bands at 1 k-point): 7 s (30 k-points) and 11 s (45 k-points) on 4 vCPUs (AMD EPYC).", "HSE06 single point with band energies (16 atoms, 30 k-points, bands at 1 k-point): 8 s on 16 vCPUs (AMD EPYC).", "HSE06 single point, 3 runs (cell with vacuum): from 38 s (48 atoms, 6 k-points) to 60 s (80 atoms, 4 k-points) on 16 vCPUs (AMD EPYC), summing to 2.4 min.", "Together these used 10 vCPU-hours.", "These runs were for 4 cuts of its faces together."]}}